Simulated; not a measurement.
{"formula": "VCoSi", "space_group": "P2_1/m", "property": "plasma frequency and Fermi velocity", "method": {"name": "r²SCAN", "program": "The DFT code and BoltzTraP2 26.3.1", "known_error": "In our tests on 28 metals, its plasma frequencies missed the measured ones by 13% in the median and were mostly too high, most of all in the magnets Fe and FeSn, at 1.7 and 2.6 times the measured."}, "notes": ["BoltzTraP2 interpolated the bands from 714 irreducible k-points. The sums over the Fermi surface are at 300 K, without spin–orbit coupling. The plasma frequency is Drude's, unscreened. All electrons are taken to have one mean free path λ, which isn't calculated. Correlations that make electrons heavier are left out.", "These are the figures of the magnetic order that is given, and can change much with that order.", "The remaining notes are on the crystal's structure and ground state.", "r²SCAN puts the magnetic metals Cr, Fe and Co too low in energy beside many of their compounds, so one that has been made can seem unstable, most of all where that element is among its competing phases.", "r²SCAN can give a metal moments that are too large, or that the real one lacks, and can choose the wrong order."], "values": {"plasma_frequency_eV": 1.18, "rms_fermi_velocity_1e5_m_per_s": 1.24, "resistivity_times_mean_free_path_1e-16_ohm_m2": 47.5, "lowest_plasma_frequency_eV": 0.68, "highest_plasma_frequency_eV": 1.69, "resistivity_times_mean_free_path_along_best_axis_1e-16_ohm_m2": 25.1, "resistivity_times_mean_free_path_along_worst_axis_1e-16_ohm_m2": 129}, "structure": {"cell": {"a": 5.933, "b": 3.547, "c": 10.161, "beta": 90.34}, "sites": [["V", "2e", 0.0147, 0.25, 0.2047], ["V", "2e", 0.5259, 0.25, 0.1218], ["V", "2e", 0.6598, 0.25, 0.4207], ["Co", "2e", 0.0087, 0.25, 0.5899], ["Co", "2e", 0.1418, 0.25, 0.9596], ["Co", "2e", 0.6405, 0.25, 0.705], ["Si", "2e", 0.2356, 0.25, 0.4122], ["Si", "2e", 0.2711, 0.25, 0.7498], ["Si", "2e", 0.7642, 0.25, 0.9181]], "relaxed_in": "r²SCAN", "starting_structure": "a calculated one from the Alexandria database"}, "ground_state": {"method": "r²SCAN", "program": "dft", "energy_above_hull_meV_per_atom": 30, "magnetic_order": "antiferromagnetic"}, "notes_on_the_results": {"notes": ["The plasma frequency is 1.69 eV along b, 0.93 at 6° from a and 0.68 at 6° from the normal to the ab plane, with a root mean square of 1.18. On their own k-mesh, these sums have 0.41 states per eV and atom at the Fermi level.", "The resistivity times λ is 25.1 × 10⁻¹⁶ Ω m² along b, 64.6 at 5° from a and 129 at 5° from the normal to the ab plane, with a harmonic mean of 47.5.", "The remaining notes are on the crystal's structure and ground state.", "The crystal lies 30 meV per atom above another structure of this formula, a measured one (COD 8102916) in space group Pnma."]}, "run_times": {"this_property": ["r²SCAN single point with band energies, 6 runs (18 atoms, 440 k-points, spin-polarised): from 60 s (bands at 104 k-points) to 4.9 min (bands at 357 k-points) on 16 vCPUs, summing to 20 min.", "BoltzTraP2, band interpolation and Boltzmann transport, 3 runs (18 atoms, 18 bands): from 5 s (104 irreducible k-points) to 11 s (714 irreducible k-points) on 4 vCPUs (AMD EPYC), summing to 23 s.", "Together these used 5.4 vCPU-hours."]}}